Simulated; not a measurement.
{"series": "Selective deposition: SiCl₄ [silicon tetrachloride] on each surface", "what_changes": "the surface", "about": "These values are gathered from the members' own records, and the series may have further members that aren't given here. A pair of members is compared in the methods that have both. The methods disagree on it if two put it in opposite orders, each by more than any stated margin, and it's otherwise too close to tell if one is within that margin. Signs are counted likewise. A percentage is null where the mean size is within the margin. Agreement between methods doesn't show that they're right.", "quantities": [{"quantity": "the whole molecule's adsorption energy, in eV", "methods_and_checks": ["Plane-wave PAW DFT on slabs in the DFT code. Learned potentials proposed the structures, r²SCAN+rVV10 converged them, and any other method is a single point on those. Energies have no zero-point terms. The fastest of the searched reactions is taken for each member, by transition-state theory at 250 °C and 10 Pa, so its sort can change along the series. No rate can exceed the gas's collisions with a site. A star marks what is bound to the surface, and an amorphous face is one small patch, whose sites may not be typical. A product can fall back until its by-product leaves, or until a further step uses it up, which is assumed to take a second. An H atom that splits off an arriving molecule on a metal is assumed not to return. This method's transition states missed our check against measurements: r²SCAN+rVV10 put 18 of 19, mostly of small molecules on silicon and metals, lower against the gas than experiments do, and was off by 0.38 eV on average (76% of their mean size, or 3.7 decades in a rate at 250 °C), and rev-vdW-DF2 by 0.30 eV (59%). A second check judged r²SCAN+rVV10's mean errors by pass marks that we fixed beforehand. Its measurements are mostly of small molecules, and its desorptions mostly of weakly bound ones, near 200 K. The 55 free-energy barriers to desorption from metals were 22% off, mostly too high, which passes, but is no better than guessing one value for all (rev-vdW-DF2 was 30% off, mostly too low, and misses). Without Au and Ag r²SCAN+rVV10's error is 32%, which would miss. The 31 on bare oxides and graphite were 18% off, which passes (rev-vdW-DF2 was 29% off, and misses). The 20 prefactors of desorption were 1.5 decades off, mostly too high, which only just passes, but is no better than guessing one value for all. The 16 free-energy barriers to a first reaction on metals were 26% off, mostly too low, which misses (rev-vdW-DF2 was 26% off, mostly too low, and misses). The 14 free-energy barriers to a layer's decomposition on metals were 51% off, mostly too high, which misses, and is no better than guessing one value for all (rev-vdW-DF2 was 50% off, and misses). The worst was four times too high, in a perfect layer that left its fragments no free site, and 3 more layers gave no value. The 10 chances that a precursor reacts at a collision were 4.2 decades off, too high in 8, which misses, and is no better than guessing one value for all (rev-vdW-DF2 was 4.0 decades off, too high in 8, and misses). About half of those references are our estimates from the dose that saturates a face, whereas the calculation is for its best site. The 12 chances that H₂ or CH₄ reacts at a collision with a metal were 1.6 decades off, too high in 12, which passes (rev-vdW-DF2 was 1.0 decades off, too high in 10, and passes). The 43 full layers' densities were 27% off, which misses. On metals the outcome was right for 42 of 43 molecules that react on heating, and 18 of 27 that leave whole, which misses. Another 5 of its slowest cases hadn't ended. No rate was checked for a precursor of Mo, Ru or Hf, on a native oxide, or for any precursor on a layer. These are calculated steps on ideal slabs, and no forecast of whether or where a film grows, even where the methods agree. A rule that we built on such steps called 22 of 50 published cases of selective deposition rightly (44%), where always saying “no selectivity” gets 25."], "members": [{"member": "Ge(100)-(2×1), with one H on each dimer atom", "note": "Our H-terminated Ge(100) is taken to keep all its H, but a dimer's loss of H₂ costs only 1.3 eV on average in r²SCAN+rVV10. So a hot face has some bare dimers, whose reactions are left out, and can outweigh those that are given.", "r²SCAN+rVV10": -0.33, "rev-vdW-DF2": -0.29, "optB88-vdW": -0.43, "HSE06-D3(BJ)": -0.5, "ωB97M-V": -0.44}, {"member": "Si(100)-(2×1), with one Cl on each dimer atom", "r²SCAN+rVV10": -0.28, "rev-vdW-DF2": -0.26, "optB88-vdW": -0.38, "HSE06-D3(BJ)": -0.36, "ωB97M-V": -0.32}, {"member": "Si(100)-(2×1), with one H on each dimer atom", "note": "Our H-terminated Si(100) is taken to keep all its H, but a dimer's loss of H₂ costs only 2.2 eV on average in r²SCAN+rVV10. So a hot face has some bare dimers, whose reactions are left out, and can outweigh those that are given.", "r²SCAN+rVV10": -0.3, "rev-vdW-DF2": -0.3, "optB88-vdW": -0.43, "HSE06-D3(BJ)": -0.46, "ωB97M-V": -0.4}, {"member": "Si(110), with one H on each top Si atom", "r²SCAN+rVV10": -0.3, "rev-vdW-DF2": -0.3, "optB88-vdW": -0.42, "HSE06-D3(BJ)": -0.42, "ωB97M-V": -0.37}, {"member": "Si₀.₅Ge₀.₅(100)-(2×1), with one Cl on each dimer atom", "r²SCAN+rVV10": -0.29, "rev-vdW-DF2": -0.26, "optB88-vdW": -0.38, "HSE06-D3(BJ)": -0.36, "ωB97M-V": -0.32}, {"member": "Si₀.₅Ge₀.₅(100)-(2×1), with one H on each dimer atom", "note": "Our H-terminated SiGe(100) is taken to keep all its H, but a dimer's loss of H₂ costs only 1.7 eV on average in r²SCAN+rVV10. So a hot face has some bare dimers, whose reactions are left out, and can outweigh those that are given.", "r²SCAN+rVV10": -0.32, "rev-vdW-DF2": -0.3, "optB88-vdW": -0.43, "HSE06-D3(BJ)": -0.49, "ωB97M-V": -0.43}, {"member": "amorphous Al₂O₃ with 7.2 OH per nm²", "note": "One of the face's protons moved to, or well towards, another atom under the bound molecule. The binding includes that, and no barrier to it was searched for.", "r²SCAN+rVV10": -0.92, "optB88-vdW": -0.87, "HSE06-D3(BJ)": -1.06, "ωB97M-V": -0.99}, {"member": "amorphous HfO₂ with 6.7 OH per nm²", "r²SCAN+rVV10": -1.48, "rev-vdW-DF2": -1.16, "optB88-vdW": -1.3, "HSE06-D3(BJ)": -1.65, "ωB97M-V": -1.53}, {"member": "amorphous SiO₂ with 4.1 OH per nm²", "r²SCAN+rVV10": -0.59, "rev-vdW-DF2": -0.54, "HSE06-D3(BJ)": -0.75, "ωB97M-V": -0.62}, {"member": "amorphous Si₂N₂O with 1.7 NH₂, 3.4 OH and 3.4 NH per nm²", "r²SCAN+rVV10": -0.45, "rev-vdW-DF2": -0.38, "optB88-vdW": -0.55, "HSE06-D3(BJ)": -0.56, "ωB97M-V": -0.49}, {"member": "amorphous Si₃N₄ with 4.3 NH₂ and 4.3 NH per nm²", "note": "One of the face's protons moved to, or well towards, another atom under the bound molecule. The binding includes that, and no barrier to it was searched for.", "r²SCAN+rVV10": -1.07, "rev-vdW-DF2": -1.02, "optB88-vdW": -1.16, "HSE06-D3(BJ)": -1.34, "ωB97M-V": -1.14}, {"member": "bare Ge(100), with buckled dimers (p(2×2))", "note": "Scissions were searched for within a row of dimers. One across the trough between two rows is given only if a pose fell that way, and its top might be lower, as one molecule's was by 0.25 eV.", "r²SCAN+rVV10": -0.44, "rev-vdW-DF2": -0.39, "optB88-vdW": -0.52, "HSE06-D3(BJ)": -0.63}, {"member": "bare Si(100), with buckled dimers (p(2×2))", "note": "Scissions were searched for within a row of dimers. One across the trough between two rows is given only if a pose fell that way, and its top might be lower, as one molecule's was by 0.25 eV.", "r²SCAN+rVV10": -0.42, "rev-vdW-DF2": -0.43, "optB88-vdW": -0.55, "HSE06-D3(BJ)": -0.63}, {"member": "bare Si₀.₅Ge₀.₅(100), with buckled dimers (p(2×2))", "note": "Scissions were searched for within a row of dimers. One across the trough between two rows is given only if a pose fell that way, and its top might be lower, as one molecule's was by 0.25 eV.", "r²SCAN+rVV10": -0.45, "rev-vdW-DF2": -0.42, "optB88-vdW": -0.56, "HSE06-D3(BJ)": -0.66}, {"member": "dried amorphous SiO₂, with strained, exposed Si and 1.4 free OH per nm²", "r²SCAN+rVV10": -0.56, "rev-vdW-DF2": -0.48, "optB88-vdW": -0.73, "HSE06-D3(BJ)": -0.71, "ωB97M-V": -0.62}, {"member": "methylated amorphous SiO₂ (a model of SiOCH), with 2.8 Si–CH₃ and 1.4 OH per nm²", "r²SCAN+rVV10": -0.46, "rev-vdW-DF2": -0.43, "optB88-vdW": -0.63, "HSE06-D3(BJ)": -0.61, "ωB97M-V": -0.5}]}, {"quantity": "the energy of the fastest reaction's top, from the reactants, in eV", "methods_and_checks": ["Plane-wave PAW DFT on slabs in the DFT code. Learned potentials proposed the structures, r²SCAN+rVV10 converged them, and any other method is a single point on those. Energies have no zero-point terms. The fastest of the searched reactions is taken for each member, by transition-state theory at 250 °C and 10 Pa, so its sort can change along the series. No rate can exceed the gas's collisions with a site. A star marks what is bound to the surface, and an amorphous face is one small patch, whose sites may not be typical. A product can fall back until its by-product leaves, or until a further step uses it up, which is assumed to take a second. An H atom that splits off an arriving molecule on a metal is assumed not to return. This method's transition states missed our check against measurements: r²SCAN+rVV10 put 18 of 19, mostly of small molecules on silicon and metals, lower against the gas than experiments do, and was off by 0.38 eV on average (76% of their mean size, or 3.7 decades in a rate at 250 °C), and rev-vdW-DF2 by 0.30 eV (59%). A second check judged r²SCAN+rVV10's mean errors by pass marks that we fixed beforehand. Its measurements are mostly of small molecules, and its desorptions mostly of weakly bound ones, near 200 K. The 55 free-energy barriers to desorption from metals were 22% off, mostly too high, which passes, but is no better than guessing one value for all (rev-vdW-DF2 was 30% off, mostly too low, and misses). Without Au and Ag r²SCAN+rVV10's error is 32%, which would miss. The 31 on bare oxides and graphite were 18% off, which passes (rev-vdW-DF2 was 29% off, and misses). The 20 prefactors of desorption were 1.5 decades off, mostly too high, which only just passes, but is no better than guessing one value for all. The 16 free-energy barriers to a first reaction on metals were 26% off, mostly too low, which misses (rev-vdW-DF2 was 26% off, mostly too low, and misses). The 14 free-energy barriers to a layer's decomposition on metals were 51% off, mostly too high, which misses, and is no better than guessing one value for all (rev-vdW-DF2 was 50% off, and misses). The worst was four times too high, in a perfect layer that left its fragments no free site, and 3 more layers gave no value. The 10 chances that a precursor reacts at a collision were 4.2 decades off, too high in 8, which misses, and is no better than guessing one value for all (rev-vdW-DF2 was 4.0 decades off, too high in 8, and misses). About half of those references are our estimates from the dose that saturates a face, whereas the calculation is for its best site. The 12 chances that H₂ or CH₄ reacts at a collision with a metal were 1.6 decades off, too high in 12, which passes (rev-vdW-DF2 was 1.0 decades off, too high in 10, and passes). The 43 full layers' densities were 27% off, which misses. On metals the outcome was right for 42 of 43 molecules that react on heating, and 18 of 27 that leave whole, which misses. Another 5 of its slowest cases hadn't ended. No rate was checked for a precursor of Mo, Ru or Hf, on a native oxide, or for any precursor on a layer. These are calculated steps on ideal slabs, and no forecast of whether or where a film grows, even where the methods agree. A rule that we built on such steps called 22 of 50 published cases of selective deposition rightly (44%), where always saying “no selectivity” gets 25."], "members": [{"member": "Ge(100)-(2×1), with one H on each dimer atom", "note": "Ge–H* + SiCl₄ → Ge–Cl* + SiHCl₃. Our H-terminated Ge(100) is taken to keep all its H, but a dimer's loss of H₂ costs only 1.3 eV on average in r²SCAN+rVV10. So a hot face has some bare dimers, whose reactions are left out, and can outweigh those that are given.", "r²SCAN+rVV10": 1.16, "rev-vdW-DF2": 1.02, "optB88-vdW": 0.88, "HSE06-D3(BJ)": 0.93, "ωB97M-V": 1.24}, {"member": "Si(100)-(2×1), with one Cl on each dimer atom", "note": "SiCl₄ → SiCl₃* + Cl*, opening one of the face's Si–Si bonds.", "r²SCAN+rVV10": 3.59, "rev-vdW-DF2": 3.29, "optB88-vdW": 3.18, "HSE06-D3(BJ)": 3.43}, {"member": "Si(100)-(2×1), with one H on each dimer atom", "note": "Si–H* + SiCl₄ → Si–Cl* + SiHCl₃. Our H-terminated Si(100) is taken to keep all its H, but a dimer's loss of H₂ costs only 2.2 eV on average in r²SCAN+rVV10. So a hot face has some bare dimers, whose reactions are left out, and can outweigh those that are given.", "r²SCAN+rVV10": 1.35, "rev-vdW-DF2": 1.22, "optB88-vdW": 1.13, "HSE06-D3(BJ)": 1.1, "ωB97M-V": 1.37}, {"member": "Si(110), with one H on each top Si atom", "note": "Si–H* + SiCl₄ → Si–Cl* + SiHCl₃.", "r²SCAN+rVV10": 1.66, "rev-vdW-DF2": 1.52, "optB88-vdW": 1.45, "HSE06-D3(BJ)": 1.47, "ωB97M-V": 1.76}, {"member": "Si₀.₅Ge₀.₅(100)-(2×1), with one Cl on each dimer atom", "note": "SiCl₄ → SiCl₃* + Cl*, opening one of the face's Si–Ge bonds.", "r²SCAN+rVV10": 2.86, "rev-vdW-DF2": 2.56, "optB88-vdW": 2.41, "HSE06-D3(BJ)": 2.76}, {"member": "Si₀.₅Ge₀.₅(100)-(2×1), with one H on each dimer atom", "note": "Ge–H* + SiCl₄ → Ge–Cl* + SiHCl₃. Our H-terminated SiGe(100) is taken to keep all its H, but a dimer's loss of H₂ costs only 1.7 eV on average in r²SCAN+rVV10. So a hot face has some bare dimers, whose reactions are left out, and can outweigh those that are given.", "r²SCAN+rVV10": 1.23, "rev-vdW-DF2": 1.06, "optB88-vdW": 0.93, "HSE06-D3(BJ)": 0.99, "ωB97M-V": 1.29}, {"member": "amorphous Al₂O₃ with 7.2 OH per nm²", "note": "O–H* + SiCl₄ → O–SiCl₃* + HCl. Its path starts from a form in which the molecule has made a five-fold adduct. The one way there that DFT traced has a saddle above the rest of its path, at about -0.45 eV in r²SCAN+rVV10. The bound molecule lies behind that too, so it counts in the rate from the gas, but not in the barrier from there. Another way might be lower. One of the face's protons moved to, or well towards, another atom under the bound molecule. The binding includes that, and no barrier to it was searched for.", "r²SCAN+rVV10": -0.72, "rev-vdW-DF2": -0.52, "optB88-vdW": -0.7, "HSE06-D3(BJ)": -0.85, "ωB97M-V": -0.77}, {"member": "amorphous HfO₂ with 6.7 OH per nm²", "note": "O–H* + SiCl₄ → O–SiCl₃* + HCl. Another proposed path, which might be lower, came to nothing in DFT. Its path starts from a form in which the molecule has made a five-fold adduct. The one way there that DFT traced has a saddle above the rest of its path, at about -0.42 eV in r²SCAN+rVV10. The bound molecule lies behind that too, so it counts in the rate from the gas, but not in the barrier from there. Another way might be lower.", "rev-vdW-DF2": -0.49, "optB88-vdW": -0.66, "HSE06-D3(BJ)": -0.88, "ωB97M-V": -0.7}, {"member": "amorphous SiO₂ with 4.1 OH per nm²", "note": "O–H* + SiCl₄ → O–SiCl₃* + HCl. Its top is a saddle that a separate search of ours found, and wasn't converged again here.", "r²SCAN+rVV10": 0.42, "rev-vdW-DF2": 0.51, "optB88-vdW": 0.36, "HSE06-D3(BJ)": 0.41, "ωB97M-V": 0.43}, {"member": "amorphous Si₂N₂O with 1.7 NH₂, 3.4 OH and 3.4 NH per nm²", "note": "O–H* + SiCl₄ → O–SiCl₃* + HCl.", "r²SCAN+rVV10": 0.06, "rev-vdW-DF2": 0.14, "optB88-vdW": -0.03, "HSE06-D3(BJ)": -0.06, "ωB97M-V": 0.03}, {"member": "amorphous Si₃N₄ with 4.3 NH₂ and 4.3 NH per nm²", "note": "N–H* + SiCl₄ → N–SiCl₃* + HCl. Its path starts from a form in which the molecule has made a five-fold adduct. The one way there that DFT traced has a saddle above the rest of its path, at about -0.22 eV in r²SCAN+rVV10. The bound molecule lies behind that too, so it counts in the rate from the gas, but not in the barrier from there. Another way might be lower. At its path's end the HCl has given its proton to another atom, so its desorption energy includes its forming again. One of the face's protons moved to, or well towards, another atom under the bound molecule. The binding includes that, and no barrier to it was searched for.", "r²SCAN+rVV10": -0.38, "rev-vdW-DF2": -0.33, "optB88-vdW": -0.51, "HSE06-D3(BJ)": -0.58, "ωB97M-V": -0.36}, {"member": "bare Ge(100), with buckled dimers (p(2×2))", "note": "SiCl₄ → SiCl₃* + Cl*. Another proposed path, which might be lower, came to nothing in DFT. Scissions were searched for within a row of dimers. One across the trough between two rows is given only if a pose fell that way, and its top might be lower, as one molecule's was by 0.25 eV.", "r²SCAN+rVV10": 0.01, "rev-vdW-DF2": 0.06, "optB88-vdW": -0.03, "HSE06-D3(BJ)": -0.15}, {"member": "bare Si(100), with buckled dimers (p(2×2))", "note": "SiCl₄ → SiCl₃* + Cl*. Another proposed path, which might be lower, came to nothing in DFT. Scissions were searched for within a row of dimers. One across the trough between two rows is given only if a pose fell that way, and its top might be lower, as one molecule's was by 0.25 eV.", "r²SCAN+rVV10": -0.07, "rev-vdW-DF2": -0.13, "optB88-vdW": -0.23, "HSE06-D3(BJ)": -0.28}, {"member": "bare Si₀.₅Ge₀.₅(100), with buckled dimers (p(2×2))", "note": "SiCl₄ → SiCl₃* + Cl*. Another proposed path, which might be lower, came to nothing in DFT. One of its bonds parts where no saddle was located, so its saddle is that of another stage. Scissions were searched for within a row of dimers. One across the trough between two rows is given only if a pose fell that way, and its top might be lower, as one molecule's was by 0.25 eV.", "r²SCAN+rVV10": -0.02, "rev-vdW-DF2": -0.01, "optB88-vdW": -0.13, "HSE06-D3(BJ)": -0.22}, {"member": "dried amorphous SiO₂, with strained, exposed Si and 1.4 free OH per nm²", "note": "SiCl₄ → SiCl₃* + Cl*, opening one of the face's Si–O bonds. ", "r²SCAN+rVV10": 0.09, "rev-vdW-DF2": 0.16, "optB88-vdW": 0.03, "HSE06-D3(BJ)": 0.03, "ωB97M-V": 0.08}, {"member": "methylated amorphous SiO₂ (a model of SiOCH), with 2.8 Si–CH₃ and 1.4 OH per nm²", "note": "O–H* + SiCl₄ → O–SiCl₃* + HCl.", "r²SCAN+rVV10": 0.56, "rev-vdW-DF2": 0.58, "optB88-vdW": 0.43, "HSE06-D3(BJ)": 0.46, "ωB97M-V": 0.59}]}, {"quantity": "the fastest reaction's barrier from the bound molecule, in eV", "methods_and_checks": ["Plane-wave PAW DFT on slabs in the DFT code. Learned potentials proposed the structures, r²SCAN+rVV10 converged them, and any other method is a single point on those. Energies have no zero-point terms. The fastest of the searched reactions is taken for each member, by transition-state theory at 250 °C and 10 Pa, so its sort can change along the series. No rate can exceed the gas's collisions with a site. A star marks what is bound to the surface, and an amorphous face is one small patch, whose sites may not be typical. A product can fall back until its by-product leaves, or until a further step uses it up, which is assumed to take a second. An H atom that splits off an arriving molecule on a metal is assumed not to return. This method's transition states missed our check against measurements: r²SCAN+rVV10 put 18 of 19, mostly of small molecules on silicon and metals, lower against the gas than experiments do, and was off by 0.38 eV on average (76% of their mean size, or 3.7 decades in a rate at 250 °C), and rev-vdW-DF2 by 0.30 eV (59%). A second check judged r²SCAN+rVV10's mean errors by pass marks that we fixed beforehand. Its measurements are mostly of small molecules, and its desorptions mostly of weakly bound ones, near 200 K. The 55 free-energy barriers to desorption from metals were 22% off, mostly too high, which passes, but is no better than guessing one value for all (rev-vdW-DF2 was 30% off, mostly too low, and misses). Without Au and Ag r²SCAN+rVV10's error is 32%, which would miss. The 31 on bare oxides and graphite were 18% off, which passes (rev-vdW-DF2 was 29% off, and misses). The 20 prefactors of desorption were 1.5 decades off, mostly too high, which only just passes, but is no better than guessing one value for all. The 16 free-energy barriers to a first reaction on metals were 26% off, mostly too low, which misses (rev-vdW-DF2 was 26% off, mostly too low, and misses). The 14 free-energy barriers to a layer's decomposition on metals were 51% off, mostly too high, which misses, and is no better than guessing one value for all (rev-vdW-DF2 was 50% off, and misses). The worst was four times too high, in a perfect layer that left its fragments no free site, and 3 more layers gave no value. The 10 chances that a precursor reacts at a collision were 4.2 decades off, too high in 8, which misses, and is no better than guessing one value for all (rev-vdW-DF2 was 4.0 decades off, too high in 8, and misses). About half of those references are our estimates from the dose that saturates a face, whereas the calculation is for its best site. The 12 chances that H₂ or CH₄ reacts at a collision with a metal were 1.6 decades off, too high in 12, which passes (rev-vdW-DF2 was 1.0 decades off, too high in 10, and passes). The 43 full layers' densities were 27% off, which misses. On metals the outcome was right for 42 of 43 molecules that react on heating, and 18 of 27 that leave whole, which misses. Another 5 of its slowest cases hadn't ended. No rate was checked for a precursor of Mo, Ru or Hf, on a native oxide, or for any precursor on a layer. These are calculated steps on ideal slabs, and no forecast of whether or where a film grows, even where the methods agree. A rule that we built on such steps called 22 of 50 published cases of selective deposition rightly (44%), where always saying “no selectivity” gets 25."], "members": [{"member": "Ge(100)-(2×1), with one H on each dimer atom", "note": "Ge–H* + SiCl₄ → Ge–Cl* + SiHCl₃. Our H-terminated Ge(100) is taken to keep all its H, but a dimer's loss of H₂ costs only 1.3 eV on average in r²SCAN+rVV10. So a hot face has some bare dimers, whose reactions are left out, and can outweigh those that are given.", "r²SCAN+rVV10": 1.49, "rev-vdW-DF2": 1.31, "optB88-vdW": 1.31, "HSE06-D3(BJ)": 1.43, "ωB97M-V": 1.68}, {"member": "Si(100)-(2×1), with one Cl on each dimer atom", "note": "SiCl₄ → SiCl₃* + Cl*, opening one of the face's Si–Si bonds.", "r²SCAN+rVV10": 3.87, "rev-vdW-DF2": 3.55, "optB88-vdW": 3.57, "HSE06-D3(BJ)": 3.78}, {"member": "Si(100)-(2×1), with one H on each dimer atom", "note": "Si–H* + SiCl₄ → Si–Cl* + SiHCl₃. Our H-terminated Si(100) is taken to keep all its H, but a dimer's loss of H₂ costs only 2.2 eV on average in r²SCAN+rVV10. So a hot face has some bare dimers, whose reactions are left out, and can outweigh those that are given.", "r²SCAN+rVV10": 1.65, "rev-vdW-DF2": 1.51, "optB88-vdW": 1.56, "HSE06-D3(BJ)": 1.56, "ωB97M-V": 1.77}, {"member": "Si(110), with one H on each top Si atom", "note": "Si–H* + SiCl₄ → Si–Cl* + SiHCl₃.", "r²SCAN+rVV10": 1.95, "rev-vdW-DF2": 1.82, "optB88-vdW": 1.87, "HSE06-D3(BJ)": 1.89, "ωB97M-V": 2.12}, {"member": "Si₀.₅Ge₀.₅(100)-(2×1), with one Cl on each dimer atom", "note": "SiCl₄ → SiCl₃* + Cl*, opening one of the face's Si–Ge bonds.", "r²SCAN+rVV10": 3.14, "rev-vdW-DF2": 2.82, "optB88-vdW": 2.8, "HSE06-D3(BJ)": 3.11}, {"member": "Si₀.₅Ge₀.₅(100)-(2×1), with one H on each dimer atom", "note": "Ge–H* + SiCl₄ → Ge–Cl* + SiHCl₃. Our H-terminated SiGe(100) is taken to keep all its H, but a dimer's loss of H₂ costs only 1.7 eV on average in r²SCAN+rVV10. So a hot face has some bare dimers, whose reactions are left out, and can outweigh those that are given.", "r²SCAN+rVV10": 1.55, "rev-vdW-DF2": 1.36, "optB88-vdW": 1.36, "HSE06-D3(BJ)": 1.48, "ωB97M-V": 1.72}, {"member": "amorphous Al₂O₃ with 7.2 OH per nm²", "note": "O–H* + SiCl₄ → O–SiCl₃* + HCl. Its path starts from a form in which the molecule has made a five-fold adduct. The one way there that DFT traced has a saddle above the rest of its path, at about -0.45 eV in r²SCAN+rVV10. The bound molecule lies behind that too, so it counts in the rate from the gas, but not in the barrier from there. Another way might be lower. One of the face's protons moved to, or well towards, another atom under the bound molecule. The binding includes that, and no barrier to it was searched for.", "r²SCAN+rVV10": 0.2, "rev-vdW-DF2": 0.17, "optB88-vdW": 0.17, "HSE06-D3(BJ)": 0.21, "ωB97M-V": 0.22}, {"member": "amorphous HfO₂ with 6.7 OH per nm²", "note": "O–H* + SiCl₄ → O–SiCl₃* + HCl. Another proposed path, which might be lower, came to nothing in DFT. Its path starts from a form in which the molecule has made a five-fold adduct. The one way there that DFT traced has a saddle above the rest of its path, at about -0.42 eV in r²SCAN+rVV10. The bound molecule lies behind that too, so it counts in the rate from the gas, but not in the barrier from there. Another way might be lower.", "rev-vdW-DF2": 0.67, "optB88-vdW": 0.64, "HSE06-D3(BJ)": 0.78, "ωB97M-V": 0.83}, {"member": "amorphous SiO₂ with 4.1 OH per nm²", "note": "O–H* + SiCl₄ → O–SiCl₃* + HCl. Its top is a saddle that a separate search of ours found, and wasn't converged again here.", "r²SCAN+rVV10": 1.0, "rev-vdW-DF2": 1.06, "optB88-vdW": 1.14, "HSE06-D3(BJ)": 1.16, "ωB97M-V": 1.05}, {"member": "amorphous Si₂N₂O with 1.7 NH₂, 3.4 OH and 3.4 NH per nm²", "note": "O–H* + SiCl₄ → O–SiCl₃* + HCl.", "r²SCAN+rVV10": 0.51, "rev-vdW-DF2": 0.52, "optB88-vdW": 0.53, "HSE06-D3(BJ)": 0.5, "ωB97M-V": 0.53}, {"member": "amorphous Si₃N₄ with 4.3 NH₂ and 4.3 NH per nm²", "note": "N–H* + SiCl₄ → N–SiCl₃* + HCl. Its path starts from a form in which the molecule has made a five-fold adduct. The one way there that DFT traced has a saddle above the rest of its path, at about -0.22 eV in r²SCAN+rVV10. The bound molecule lies behind that too, so it counts in the rate from the gas, but not in the barrier from there. Another way might be lower. At its path's end the HCl has given its proton to another atom, so its desorption energy includes its forming again. One of the face's protons moved to, or well towards, another atom under the bound molecule. The binding includes that, and no barrier to it was searched for.", "optB88-vdW": 0.65, "HSE06-D3(BJ)": 0.75, "ωB97M-V": 0.78}, {"member": "bare Ge(100), with buckled dimers (p(2×2))", "note": "SiCl₄ → SiCl₃* + Cl*. Another proposed path, which might be lower, came to nothing in DFT. Scissions were searched for within a row of dimers. One across the trough between two rows is given only if a pose fell that way, and its top might be lower, as one molecule's was by 0.25 eV.", "r²SCAN+rVV10": 0.44, "rev-vdW-DF2": 0.45, "optB88-vdW": 0.5, "HSE06-D3(BJ)": 0.48}, {"member": "bare Si(100), with buckled dimers (p(2×2))", "note": "SiCl₄ → SiCl₃* + Cl*. Another proposed path, which might be lower, came to nothing in DFT. Scissions were searched for within a row of dimers. One across the trough between two rows is given only if a pose fell that way, and its top might be lower, as one molecule's was by 0.25 eV.", "r²SCAN+rVV10": 0.35, "rev-vdW-DF2": 0.3, "optB88-vdW": 0.31, "HSE06-D3(BJ)": 0.34}, {"member": "bare Si₀.₅Ge₀.₅(100), with buckled dimers (p(2×2))", "note": "SiCl₄ → SiCl₃* + Cl*. Another proposed path, which might be lower, came to nothing in DFT. One of its bonds parts where no saddle was located, so its saddle is that of another stage. Scissions were searched for within a row of dimers. One across the trough between two rows is given only if a pose fell that way, and its top might be lower, as one molecule's was by 0.25 eV.", "r²SCAN+rVV10": 0.43, "rev-vdW-DF2": 0.41, "optB88-vdW": 0.43, "HSE06-D3(BJ)": 0.44}, {"member": "dried amorphous SiO₂, with strained, exposed Si and 1.4 free OH per nm²", "note": "SiCl₄ → SiCl₃* + Cl*, opening one of the face's Si–O bonds. ", "r²SCAN+rVV10": 0.65, "rev-vdW-DF2": 0.64, "optB88-vdW": 0.77, "HSE06-D3(BJ)": 0.74, "ωB97M-V": 0.7}, {"member": "methylated amorphous SiO₂ (a model of SiOCH), with 2.8 Si–CH₃ and 1.4 OH per nm²", "note": "O–H* + SiCl₄ → O–SiCl₃* + HCl.", "r²SCAN+rVV10": 1.03, "rev-vdW-DF2": 1.01, "optB88-vdW": 1.06, "HSE06-D3(BJ)": 1.07, "ωB97M-V": 1.09}]}, {"quantity": "the fastest reaction's effective free-energy barrier G at 250 °C and 10 Pa, in eV, such that its rate for a site is (kT/h) exp(−G/kT)", "methods_and_checks": ["Plane-wave PAW DFT on slabs in the DFT code. Learned potentials proposed the structures, r²SCAN+rVV10 converged them, and any other method is a single point on those. Energies have no zero-point terms. The fastest of the searched reactions is taken for each member, by transition-state theory at 250 °C and 10 Pa, so its sort can change along the series. No rate can exceed the gas's collisions with a site. A star marks what is bound to the surface, and an amorphous face is one small patch, whose sites may not be typical. A product can fall back until its by-product leaves, or until a further step uses it up, which is assumed to take a second. An H atom that splits off an arriving molecule on a metal is assumed not to return. This method's transition states missed our check against measurements: r²SCAN+rVV10 put 18 of 19, mostly of small molecules on silicon and metals, lower against the gas than experiments do, and was off by 0.38 eV on average (76% of their mean size, or 3.7 decades in a rate at 250 °C), and rev-vdW-DF2 by 0.30 eV (59%). A second check judged r²SCAN+rVV10's mean errors by pass marks that we fixed beforehand. Its measurements are mostly of small molecules, and its desorptions mostly of weakly bound ones, near 200 K. The 55 free-energy barriers to desorption from metals were 22% off, mostly too high, which passes, but is no better than guessing one value for all (rev-vdW-DF2 was 30% off, mostly too low, and misses). Without Au and Ag r²SCAN+rVV10's error is 32%, which would miss. The 31 on bare oxides and graphite were 18% off, which passes (rev-vdW-DF2 was 29% off, and misses). The 20 prefactors of desorption were 1.5 decades off, mostly too high, which only just passes, but is no better than guessing one value for all. The 16 free-energy barriers to a first reaction on metals were 26% off, mostly too low, which misses (rev-vdW-DF2 was 26% off, mostly too low, and misses). The 14 free-energy barriers to a layer's decomposition on metals were 51% off, mostly too high, which misses, and is no better than guessing one value for all (rev-vdW-DF2 was 50% off, and misses). The worst was four times too high, in a perfect layer that left its fragments no free site, and 3 more layers gave no value. The 10 chances that a precursor reacts at a collision were 4.2 decades off, too high in 8, which misses, and is no better than guessing one value for all (rev-vdW-DF2 was 4.0 decades off, too high in 8, and misses). About half of those references are our estimates from the dose that saturates a face, whereas the calculation is for its best site. The 12 chances that H₂ or CH₄ reacts at a collision with a metal were 1.6 decades off, too high in 12, which passes (rev-vdW-DF2 was 1.0 decades off, too high in 10, and passes). The 43 full layers' densities were 27% off, which misses. On metals the outcome was right for 42 of 43 molecules that react on heating, and 18 of 27 that leave whole, which misses. Another 5 of its slowest cases hadn't ended. No rate was checked for a precursor of Mo, Ru or Hf, on a native oxide, or for any precursor on a layer. These are calculated steps on ideal slabs, and no forecast of whether or where a film grows, even where the methods agree. A rule that we built on such steps called 22 of 50 published cases of selective deposition rightly (44%), where always saying “no selectivity” gets 25."], "members": [{"member": "Ge(100)-(2×1), with one H on each dimer atom", "note": "Ge–H* + SiCl₄ → Ge–Cl* + SiHCl₃. In r²SCAN+rVV10 that rate is 10^-11.5 s⁻¹. Our H-terminated Ge(100) is taken to keep all its H, but a dimer's loss of H₂ costs only 1.3 eV on average in r²SCAN+rVV10. So a hot face has some bare dimers, whose reactions are left out, and can outweigh those that are given.", "r²SCAN+rVV10": 2.55, "rev-vdW-DF2": 2.42, "optB88-vdW": 2.27, "HSE06-D3(BJ)": 2.32, "ωB97M-V": 2.63}, {"member": "Si(100)-(2×1), with one Cl on each dimer atom", "note": "SiCl₄ → SiCl₃* + Cl*, opening one of the face's Si–Si bonds. In r²SCAN+rVV10 that rate is 10^-34.8 s⁻¹.", "r²SCAN+rVV10": 4.96, "rev-vdW-DF2": 4.67, "optB88-vdW": 4.56, "HSE06-D3(BJ)": 4.8}, {"member": "Si(100)-(2×1), with one H on each dimer atom", "note": "Si–H* + SiCl₄ → Si–Cl* + SiHCl₃. In r²SCAN+rVV10 that rate is 10^-13.4 s⁻¹. Our H-terminated Si(100) is taken to keep all its H, but a dimer's loss of H₂ costs only 2.2 eV on average in r²SCAN+rVV10. So a hot face has some bare dimers, whose reactions are left out, and can outweigh those that are given.", "r²SCAN+rVV10": 2.75, "rev-vdW-DF2": 2.61, "optB88-vdW": 2.53, "HSE06-D3(BJ)": 2.49, "ωB97M-V": 2.76}, {"member": "Si(110), with one H on each top Si atom", "note": "Si–H* + SiCl₄ → Si–Cl* + SiHCl₃. In r²SCAN+rVV10 that rate is 10^-16.4 s⁻¹.", "r²SCAN+rVV10": 3.06, "rev-vdW-DF2": 2.92, "optB88-vdW": 2.85, "HSE06-D3(BJ)": 2.87, "ωB97M-V": 3.16}, {"member": "Si₀.₅Ge₀.₅(100)-(2×1), with one Cl on each dimer atom", "note": "SiCl₄ → SiCl₃* + Cl*, opening one of the face's Si–Ge bonds. In r²SCAN+rVV10 that rate is 10^-27.7 s⁻¹.", "r²SCAN+rVV10": 4.23, "rev-vdW-DF2": 4.05, "optB88-vdW": 3.88, "HSE06-D3(BJ)": 4.13}, {"member": "Si₀.₅Ge₀.₅(100)-(2×1), with one H on each dimer atom", "note": "Ge–H* + SiCl₄ → Ge–Cl* + SiHCl₃. In r²SCAN+rVV10 that rate is 10^-12.2 s⁻¹. Our H-terminated SiGe(100) is taken to keep all its H, but a dimer's loss of H₂ costs only 1.7 eV on average in r²SCAN+rVV10. So a hot face has some bare dimers, whose reactions are left out, and can outweigh those that are given.", "r²SCAN+rVV10": 2.61, "rev-vdW-DF2": 2.45, "optB88-vdW": 2.32, "HSE06-D3(BJ)": 2.38, "ωB97M-V": 2.68}, {"member": "amorphous Al₂O₃ with 7.2 OH per nm²", "note": "O–H* + SiCl₄ → O–SiCl₃* + HCl. Its path starts from a form in which the molecule has made a five-fold adduct. The one way there that DFT traced has a saddle above the rest of its path, at about -0.45 eV in r²SCAN+rVV10. The bound molecule lies behind that too, so it counts in the rate from the gas, but not in the barrier from there. Another way might be lower. In r²SCAN+rVV10 that rate is 10^3.2 s⁻¹. One of the face's protons moved to, or well towards, another atom under the bound molecule. The binding includes that, and no barrier to it was searched for.", "r²SCAN+rVV10": 1.02, "rev-vdW-DF2": 1.13, "optB88-vdW": 0.95, "HSE06-D3(BJ)": 0.94, "ωB97M-V": 0.95}, {"member": "amorphous HfO₂ with 6.7 OH per nm²", "note": "O–H* + SiCl₄ → O–SiCl₃* + HCl. Another proposed path, which might be lower, came to nothing in DFT. Its path starts from a form in which the molecule has made a five-fold adduct. The one way there that DFT traced has a saddle above the rest of its path, at about -0.42 eV in r²SCAN+rVV10. The bound molecule lies behind that too, so it counts in the rate from the gas, but not in the barrier from there. Another way might be lower. In r²SCAN+rVV10 that rate is 10^3.4 s⁻¹.", "r²SCAN+rVV10": 1.01, "rev-vdW-DF2": 1.16, "optB88-vdW": 0.99, "HSE06-D3(BJ)": 0.93, "ωB97M-V": 0.95}, {"member": "amorphous SiO₂ with 4.1 OH per nm²", "note": "O–H* + SiCl₄ → O–SiCl₃* + HCl. Its top is a saddle that a separate search of ours found, and wasn't converged again here. In r²SCAN+rVV10 that rate is 10^-5.3 s⁻¹.", "r²SCAN+rVV10": 1.91, "rev-vdW-DF2": 2.0, "optB88-vdW": 1.85, "HSE06-D3(BJ)": 1.9, "ωB97M-V": 1.92}, {"member": "amorphous Si₂N₂O with 1.7 NH₂, 3.4 OH and 3.4 NH per nm²", "note": "O–H* + SiCl₄ → O–SiCl₃* + HCl. In r²SCAN+rVV10 that rate is 10^-1.5 s⁻¹.", "r²SCAN+rVV10": 1.51, "rev-vdW-DF2": 1.59, "optB88-vdW": 1.42, "HSE06-D3(BJ)": 1.39, "ωB97M-V": 1.48}, {"member": "amorphous Si₃N₄ with 4.3 NH₂ and 4.3 NH per nm²", "note": "N–H* + SiCl₄ → N–SiCl₃* + HCl. Its path starts from a form in which the molecule has made a five-fold adduct. The one way there that DFT traced has a saddle above the rest of its path, at about -0.22 eV in r²SCAN+rVV10. The bound molecule lies behind that too, so it counts in the rate from the gas, but not in the barrier from there. Another way might be lower. At its path's end the HCl has given its proton to another atom, so its desorption energy includes its forming again. In r²SCAN+rVV10 that rate is 10^1.3 s⁻¹. One of the face's protons moved to, or well towards, another atom under the bound molecule. The binding includes that, and no barrier to it was searched for.", "r²SCAN+rVV10": 1.22, "rev-vdW-DF2": 1.25, "optB88-vdW": 1.09, "HSE06-D3(BJ)": 1.04, "ωB97M-V": 1.14}, {"member": "bare Ge(100), with buckled dimers (p(2×2))", "note": "SiCl₄ → SiCl₃* + Cl*. Another proposed path, which might be lower, came to nothing in DFT. In r²SCAN+rVV10 that rate is 10^-0.5 s⁻¹. Scissions were searched for within a row of dimers. One across the trough between two rows is given only if a pose fell that way, and its top might be lower, as one molecule's was by 0.25 eV.", "r²SCAN+rVV10": 1.4, "rev-vdW-DF2": 1.46, "optB88-vdW": 1.37, "HSE06-D3(BJ)": 1.24}, {"member": "bare Si(100), with buckled dimers (p(2×2))", "note": "SiCl₄ → SiCl₃* + Cl*. Another proposed path, which might be lower, came to nothing in DFT. In r²SCAN+rVV10 that rate is 10^0.5 s⁻¹. Scissions were searched for within a row of dimers. One across the trough between two rows is given only if a pose fell that way, and its top might be lower, as one molecule's was by 0.25 eV.", "r²SCAN+rVV10": 1.3, "rev-vdW-DF2": 1.24, "optB88-vdW": 1.14, "HSE06-D3(BJ)": 1.09}, {"member": "bare Si₀.₅Ge₀.₅(100), with buckled dimers (p(2×2))", "note": "SiCl₄ → SiCl₃* + Cl*. Another proposed path, which might be lower, came to nothing in DFT. One of its bonds parts where no saddle was located, so its saddle is that of another stage. In r²SCAN+rVV10 that rate is 10^-0.1 s⁻¹. Scissions were searched for within a row of dimers. One across the trough between two rows is given only if a pose fell that way, and its top might be lower, as one molecule's was by 0.25 eV.", "r²SCAN+rVV10": 1.36, "rev-vdW-DF2": 1.36, "optB88-vdW": 1.25, "HSE06-D3(BJ)": 1.16}, {"member": "dried amorphous SiO₂, with strained, exposed Si and 1.4 free OH per nm²", "note": "SiCl₄ → SiCl₃* + Cl*, opening one of the face's Si–O bonds. In r²SCAN+rVV10 that rate is 10^-1.7 s⁻¹.", "r²SCAN+rVV10": 1.53, "rev-vdW-DF2": 1.61, "optB88-vdW": 1.48, "HSE06-D3(BJ)": 1.47, "ωB97M-V": 1.52}, {"member": "methylated amorphous SiO₂ (a model of SiOCH), with 2.8 Si–CH₃ and 1.4 OH per nm²", "note": "O–H* + SiCl₄ → O–SiCl₃* + HCl. In r²SCAN+rVV10 that rate is 10^-6.0 s⁻¹.", "r²SCAN+rVV10": 1.97, "rev-vdW-DF2": 1.99, "optB88-vdW": 1.84, "HSE06-D3(BJ)": 1.87, "ωB97M-V": 2.0}], "agreement": {"margin": 0.05, "all methods": {"on_each_member's_sign": {"agree": 16, "disagree": 0}, "on_each_pair's_order": {"agree": 113, "disagree": 0, "too_close_to_tell": 7}}, "rev-vdW-DF2 against r²SCAN+rVV10": {"on_each_member's_sign": {"agree": 16, "disagree": 0}, "on_each_pair's_order": {"agree": 114, "disagree": 0, "too_close_to_tell": 6}, "mean_difference": -0.03, "mean_absolute_difference_as_percent_of_the_mean_size": 5.0, "mean_absolute_difference_in_changes_between_members_as_percent_of_their_mean_size": 11.9}, "optB88-vdW against r²SCAN+rVV10": {"on_each_member's_sign": {"agree": 16, "disagree": 0}, "on_each_pair's_order": {"agree": 113, "disagree": 0, "too_close_to_tell": 7}, "mean_difference": -0.163, "mean_absolute_difference_as_percent_of_the_mean_size": 7.6, "mean_absolute_difference_in_changes_between_members_as_percent_of_their_mean_size": 10.8}, "HSE06-D3(BJ) against r²SCAN+rVV10": {"on_each_member's_sign": {"agree": 16, "disagree": 0}, "on_each_pair's_order": {"agree": 115, "disagree": 0, "too_close_to_tell": 5}, "mean_difference": -0.148, "mean_absolute_difference_as_percent_of_the_mean_size": 6.9, "mean_absolute_difference_in_changes_between_members_as_percent_of_their_mean_size": 6.7}, "ωB97M-V against r²SCAN+rVV10": {"on_each_member's_sign": {"agree": 11, "disagree": 0}, "on_each_pair's_order": {"agree": 52, "disagree": 0, "too_close_to_tell": 3}, "mean_difference": 0.00455, "mean_absolute_difference_as_percent_of_the_mean_size": 2.6, "mean_absolute_difference_in_changes_between_members_as_percent_of_their_mean_size": 8.5}}}]}